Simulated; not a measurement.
{"material": "amorphous Cu₆₇W₃₃", "nominal_atomic_percent": {"Cu": 67.0, "W": 33.0}, "how_its_cells_were_made": "The learned potential PET-MAD-S 1.6 cooled 6 melts of about 100 atoms (starting temperature 2000 to 2400 K) at 16 to 54 K/ps, with its pressure corrected to DFT's, to 45% of their starting temperature, and then to 300 K in a few ps. VASP, in r²SCAN at one k-point, without spin, then relaxed each glass's atoms and volume at 0 K. So fast a quench leaves more disorder than a real glass has, and the composition may really crystallise or unmix.", "caution": "Some of these results are doubtful; see the notes after them.", "cell": "Number 4 of 6. One cell's values scatter about the glass's.", "atoms_in_the_cell": {"Cu": 68, "W": 33}, "structure": {"method": "A learned potential's quench, relaxed in r²SCAN by VASP.", "cubic_cell_side_angstrom": 11.02, "positions_angstrom": {"Cu": [[2.75, 9.54, 5.31], [6.74, 2.05, 3.74], [10.74, 5.78, 6.2], [8.05, 9.43, 7.83], [3.85, 7.38, 1.03], [5.69, 6.61, 4.53], [1.94, 8.12, 9.06], [8.07, 5.64, 2.9], [3.76, 5.42, 3.55], [1.55, 5.91, 2.78], [0.89, 3.91, 7.67], [7.89, 9.78, 5.51], [4.75, 3.31, 2.24], [4.0, 11.02, 4.03], [7.85, 7.81, 4.09], [7.59, 5.67, 0.62], [3.38, 2.71, 0.32], [8.77, 6.95, 7.72], [2.66, 4.38, 9.7], [6.99, 7.63, 6.34], [2.08, 3.53, 3.72], [9.19, 6.07, 10.01], [3.64, 8.81, 7.54], [6.22, 4.29, 4.17], [7.6, 0.67, 7.17], [6.04, 7.97, 2.38], [4.61, 4.46, 8.14], [10.3, 5.9, 1.27], [5.36, 0.87, 2.29], [5.7, 9.68, 6.77], [2.92, 1.6, 2.45], [6.1, 7.44, 0.01], [6.07, 8.24, 8.71], [2.83, 10.72, 8.89], [4.26, 2.46, 4.4], [8.77, 3.35, 3.66], [10.82, 4.52, 3.61], [9.9, 10.7, 7.0], [4.03, 6.54, 9.64], [6.06, 0.45, 5.27], [4.88, 6.75, 7.24], [4.27, 8.94, 10.15], [0.3, 6.24, 8.54], [2.62, 5.73, 7.63], [1.39, 0.79, 0.84], [1.38, 7.54, 6.72], [1.32, 9.86, 7.21], [3.4, 7.17, 5.44], [1.27, 1.24, 7.21], [7.07, 3.59, 1.79], [10.48, 8.56, 8.02], [5.35, 2.56, 6.43], [10.11, 6.85, 3.66], [2.86, 3.02, 6.61], [3.34, 5.0, 1.23], [1.8, 5.28, 5.3], [8.64, 5.53, 5.21], [0.92, 8.2, 4.51], [5.28, 9.01, 4.48], [3.8, 0.49, 6.65], [5.6, 5.67, 2.02], [0.4, 10.89, 5.21], [4.24, 4.77, 5.74], [2.11, 1.38, 4.83], [3.05, 7.97, 3.22], [9.78, 8.18, 5.73], [4.3, 9.65, 2.0], [9.55, 3.74, 1.52]], "W": [[9.9, 10.33, 0.89], [10.77, 2.74, 5.54], [8.24, 0.58, 9.81], [1.48, 2.03, 9.62], [3.95, 0.3, 0.11], [5.29, 4.37, 10.68], [10.74, 7.97, 10.48], [6.76, 2.74, 8.47], [7.3, 10.22, 3.03], [6.03, 1.91, 0.05], [1.59, 6.37, 0.09], [9.85, 9.76, 3.47], [9.91, 2.02, 8.15], [10.98, 1.66, 2.97], [10.3, 1.81, 0.04], [7.99, 2.97, 6.01], [8.2, 3.43, 10.35], [1.15, 3.55, 1.26], [10.99, 4.22, 10.12], [5.63, 11.01, 8.97], [4.1, 2.08, 8.87], [8.27, 8.73, 10.17], [1.98, 9.43, 0.29], [8.6, 8.0, 1.52], [8.35, 1.25, 1.8], [9.0, 0.95, 4.72], [1.56, 10.33, 2.93], [0.55, 8.11, 1.92], [6.8, 5.69, 9.1], [9.2, 4.43, 7.91], [6.68, 5.01, 6.67], [6.59, 10.19, 0.5], [0.22, 10.62, 9.5]]}}, "density": {"method": "The volume that VASP's r²SCAN gave after the learned potential's quench.", "known_error": "Against 31 measured amorphous metals it was 3% high on average, and its root-mean-square error in a change was 9%.", "g_per_cm3": 12.9}, "resistivity": {"method": "Calculated by the Kubo–Greenwood formula, in r²SCAN without spin, by our plane-wave PAW DFT code, at 500 eV on a shifted 3×3×3 mesh. The formula's delta function is broadened to a half-width of 0.1 eV at 1/e of its height. The conductivity is averaged over the axes. The structure is VASP's relaxed one, with no thermal motion, so the temperature enters only by the Fermi function. Spin–orbit coupling, localisation beyond the cell, and a real sample's impurities, voids and surfaces are left out.", "known_error": "It narrowly missed our bar on 93 measured amorphous metals with under 40% of Mn, Fe and Co. It was about 10% low on average, and the root-mean-square error of the logarithm was 26% (32% among films), against 53% for one constant. By a split made afterwards, the 71 that are based on transition metals give 21% against 28%, with 83% of clearly different pairs in the right order, where our bar is 85%. All ten that measure over 300 µΩ cm came out at 0.4 to 0.7 of that. Only one of the 93 held nitrogen, and none was a boride or phosphide of an early transition metal.", "at_300_k_microohm_cm": 140.0, "at_other_broadenings_microohm_cm": {"0.05 eV": 150.0, "0.2 eV": 134.0, "0.4 eV": 131.0}, "notes_on_the_results": {"cautions": ["Among the checked alloys that were calculated at 100 to 200 µΩ cm, one constant did as well as this method (22%), so a small difference from another such alloy may not be real."]}}, "density_of_states": {"method": "Our sums over the same levels, in r²SCAN without spin, by our plane-wave PAW DFT code, each broadened by exp(−x²/s²) with s = 0.15 eV, and counting both spins.", "known_error": "It wasn't checked against measurements. A measured Sommerfeld coefficient is larger than the bare one, by the electrons' coupling to vibrations and spins.", "at_the_fermi_level_per_ev_and_atom": 0.49}, "notes_on_the_results": {"caution": ["Some or all of this alloy's cells have partly unmixed, into domains about as wide as a cell. So the values can depend on the cell's size, and needn't be a uniform glass's."]}, "run_times": ["r²SCAN ground state and Kubo–Greenwood sums in our DFT code (101 atoms): 266 s on 16 vCPUs (AMD EPYC)."]}